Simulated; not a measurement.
{"property": "formation energy and charge levels of a defect in a 2D semiconductor or insulator", "host": "monolayer h-BN (honeycomb)", "formula": "BN", "defect": "Na on a site of B", "symbol": "Na_B", "series": ["Atoms on a site of B, in monolayer h-BN, with what is put in changing", "Monolayers with Na on the site of a cation, with the host changing"], "method": "Plane-wave PAW DFT in our DFT code, on a free-standing monolayer that repeats only in its plane, with no symmetry and no vibrations. r²SCAN+rVV10 made 68 rough relaxations in a cell of 50 sites at one k-point, from different sites, remade bonds, random moves and net spins, and from the lowest neutral shapes among 120 relaxations in the learned potential PET-MAD and in another. r²SCAN+rVV10 relaxed the lowest few at each charge in the main cell of 162 sites at Γ, and HSE06, which has no dispersion here, relaxed the lowest few of those, and each charge's shape at the next. r²SCAN+rVV10 also tried HSE06's lowest. rev-vdW-DF2 relaxed only r²SCAN+rVV10's lowest, or failing that HSE06's. Each of these three functionals has its own lattice, which is held. Forces were brought under 0.025 eV/Å. The charges from −2 to +2 were tried. The screened hybrid is a single point on HSE06's structure. It is r²SCAN with a share of exact exchange that follows the sheet's calculated screening, from 18% at short range to 100% at long range. Spin–orbit coupling is only in the values that name it, which are single points with any moment along the normal. Each listed charge's lowest state in the main cell was tested by our DFT code's search for lower electronic states. A charged cell is corrected to a lone defect by our own form of the dielectric-slab correction (after Komsa and others, Phys. Rev. X 4, 031044), with r²SCAN+rVV10's static polarisabilities and the far atoms' potentials.", "lab_check_and_known_error": "This kind missed its lab check for levels, sites and ionisation energies, and passed it for the type of doping. The levels were measured by tunnelling in Mo and W dichalcogenides on substrates, while these sheets are free, and are themselves uncertain by 0.1 to 0.35 eV. With spin–orbit shifts added, HSE06's one-electron levels missed 21 measured depths by 0.30 eV on average (14% of the gap, against a mark of 10%), mostly by being shallower, and ordered 87% of clearly different pairs rightly. Its charge transition levels missed 12 by 0.29 eV (15%), the screened hybrid's by 0.27 (14%), and both ordered only 55% rightly. HSE06 had the measured type of doping in 24 of 26 cases, and the site, shape or spin in 10 of 14, some of them measured on thicker crystals, and two hosts' ionisation energies missed by 3% on average. Before doubtful measurements were set aside those were 25 of 29, 10 of 15 and, for three hosts, 6%. No formation energy was checked against a measurement. In r²SCAN+rVV10, and mostly in Mo and W dichalcogenides, a cell about twice as large moved formation energies and levels by 0.02 eV on average (under 1% of the mean energy or gap), though a shallow carrier's can move by 0.2. In that functional VASP repeated 49 formation energies to 0.02 eV on average (0.7% of their mean size), and 99 levels to under 0.01 eV (0.3% of the gap). In 59 cases from across this kind, a search with three times the starts found an HSE06 state that was over 0.1 eV lower (4% of a typical gap) at 10 of 195 charges, by up to 0.85 eV, though at none in a Mo or W dichalcogenide.", "definitions": "A defect counts as named while its guests stay near their sites and no other atom leaves its own by most of a bond. Other defects of the same atoms, such as swaps, weren't searched in full. Charge transition levels are thermodynamic, between the lowest shapes and spins found at each charge, and include the weakly screened energy of charging a sheet in vacuum. Of the band gaps, only the screened hybrid's and G₀W₀'s have that energy too, so a level just beyond another method's edge (a negative depth) can be inside a free sheet's gap. The screened hybrid's depths can be a few tenths of an eV too large, as its gap is mostly wider than G₀W₀'s and lacks spin–orbit coupling. A substrate or a dielectric would narrow the gap, and make donors and acceptors shallower. A carrier spreads over the cell if its mean weight on the outer half of the atoms is over 60% of that on all. A charge that is only such a carrier isn't counted, and a method that doesn't hold a charge has no value for its levels. A defect that is positive at mid-gap acts as a donor, and one that is negative as an acceptor, while a neutral one may still be a deep trap. There two charges are given where a level lies within 0.1 eV, and a neutral defect's spread carrier counts as given up. The screening length is 2π times the in-plane polarisability. One-electron levels are Kohn–Sham eigenvalues above that method's valence band, aligned by the far atoms with no charge correction. They're among the ten bands on either side of the last filled one, less those that spread over the cell. Without spin or spin–orbit coupling each holds two electrons. HSE06's solid reservoirs have r²SCAN+rVV10's cells, which are scaled to its own minimum unless they hold layers, chains or molecules. In a limit that is rich in one of the host's elements, the monolayer sets the other's, and no further compound is considered. A method in which the monolayer is unstable against its elements has no such limits. Heights count from the bent sheet, and nearest atoms are in Å from the defect's middle, with z along the normal. Moments are Hirshfeld's. A small v is a vacancy.", "notes": ["The bottom of this sheet's conduction band is a weakly bound state near the vacuum level, so depths from it are less sure.", "Na_B(+1) has opposed moments in HSE06, which favours them, so it may be a broken-symmetry stand-in for the true spin state. Its largest moment is 0.7 μB there, and 0.7 in r²SCAN+rVV10.", "Na_B(+1) bends or strains the whole cell, so its energy depends on the cell's size.", "Na_B(-1) bends or strains the whole cell, so its energy depends on the cell's size.", "Na_B(-2) bends or strains the whole cell, so its energy depends on the cell's size.", "At the charge +2, HSE06 didn't hold a further hole at the defect."], "host_values": {"lattice_constants_Å": {"HSE06": [2.495], "r²SCAN+rVV10": [2.499], "rev-vdW-DF2": [2.509]}, "bonds_in_HSE06_Å": {"B–N": [1.44]}, "band_gap_eV": {"HSE06": 5.67, "screened hybrid": 7.72, "r²SCAN+rVV10": 5.21, "rev-vdW-DF2": 4.36, "r²SCAN+rVV10 with spin–orbit coupling": 5.21, "G₀W₀ from r²SCAN, on HSE06's structure": 7.34}, "valence_band_from_the_vacuum_eV": {"HSE06": -6.57, "screened hybrid": -7.85, "r²SCAN+rVV10": -6.04, "rev-vdW-DF2": -5.97, "r²SCAN+rVV10 with spin–orbit coupling": -6.04}, "static_screening_length_in_r²SCAN+rVV10_Å": 8.6, "formation_energy_eV_per_formula_unit": {"HSE06": -2.67, "r²SCAN+rVV10": -2.69, "rev-vdW-DF2": -2.55}}, "formation_energy_when_neutral_eV": {"from bcc Na and α-B": {"HSE06": 7.61, "r²SCAN+rVV10": 7.02, "rev-vdW-DF2": 6.95}, "on the two limits": "They are lower bounds, since a guest's own compounds with the host's elements may form first, which can raise them by several eV.", "B-rich, with Na from bcc Na": {"HSE06": 7.61, "r²SCAN+rVV10": 7.02, "rev-vdW-DF2": 6.95}, "N-rich, with Na from bcc Na": {"HSE06": 4.94, "r²SCAN+rVV10": 4.33, "rev-vdW-DF2": 4.4}}, "charge_with_the_Fermi_level_at_mid_gap": {"HSE06": "0", "screened hybrid": "0", "r²SCAN+rVV10": "0", "rev-vdW-DF2": "0"}, "charges_stable_within_the_gap": {"HSE06": [0, -1, -2], "screened hybrid": [1, 0, -1, -2]}, "charge_transition_levels": [{"transition": "(+1/0)", "from_the_vacuum_eV": {"HSE06": -6.58, "screened hybrid": -6.55, "r²SCAN+rVV10": -6.53, "r²SCAN+rVV10 with spin–orbit coupling": -6.53}, "above_the_valence_band_eV": {"HSE06": -0.01, "screened hybrid": 1.29, "r²SCAN+rVV10": -0.49, "r²SCAN+rVV10 with spin–orbit coupling": -0.49}, "below_the_conduction_band_eV": {"HSE06": 5.68, "screened hybrid": 6.43, "r²SCAN+rVV10": 5.7, "r²SCAN+rVV10 with spin–orbit coupling": 5.7}}, {"transition": "(0/-1)", "from_the_vacuum_eV": {"HSE06": -3.28, "screened hybrid": -3.25, "r²SCAN+rVV10": -3.22, "rev-vdW-DF2": -3.55, "r²SCAN+rVV10 with spin–orbit coupling": -3.22}, "above_the_valence_band_eV": {"HSE06": 3.29, "screened hybrid": 4.59, "r²SCAN+rVV10": 2.82, "rev-vdW-DF2": 2.42, "r²SCAN+rVV10 with spin–orbit coupling": 2.82}, "below_the_conduction_band_eV": {"HSE06": 2.38, "screened hybrid": 3.13, "r²SCAN+rVV10": 2.38, "rev-vdW-DF2": 1.94, "r²SCAN+rVV10 with spin–orbit coupling": 2.38}}, {"transition": "(-1/-2)", "from_the_vacuum_eV": {"HSE06": -1.08, "screened hybrid": -1.08, "r²SCAN+rVV10": -0.96, "rev-vdW-DF2": -1.2, "r²SCAN+rVV10 with spin–orbit coupling": -0.96}, "above_the_valence_band_eV": {"HSE06": 5.49, "screened hybrid": 6.76, "r²SCAN+rVV10": 5.08, "rev-vdW-DF2": 4.77, "r²SCAN+rVV10 with spin–orbit coupling": 5.08}, "below_the_conduction_band_eV": {"HSE06": 0.18, "screened hybrid": 0.96, "r²SCAN+rVV10": 0.13, "rev-vdW-DF2": -0.41, "r²SCAN+rVV10 with spin–orbit coupling": 0.13}}], "agreement_of_the_methods": "HSE06, r²SCAN+rVV10 and rev-vdW-DF2 agree on the sign of the formation energy from the elements, and span 0.66 eV, or 9% of the largest. HSE06, screened hybrid, r²SCAN+rVV10 and rev-vdW-DF2 agree on its charge at mid-gap. From the vacuum, the 3 functionals' (+1/0) levels span 0.05 eV, or 1% of HSE06's gap. From the vacuum, the 4 functionals' (0/-1) levels span 0.33 eV, or 6% of HSE06's gap. From the vacuum, the 4 functionals' (-1/-2) levels span 0.24 eV, or 4% of HSE06's gap.", "states": [{"charge": 1, "method": "HSE06", "net_spin_μB": 1, "structure": "One Na lies 2.01 Å along the normal from a site of B, with 3 N at 2.38 (×2) and 2.40 Å. The sheet bends by 0.6 Å across the cell.", "largest_moments_μB": ["N 0.69", "N 0.69", "N -0.64"], "Bader_charges_e": ["Na +0.91"], "one_electron_levels_in_the_gap_eV": {"HSE06": ["1.52: up, empty, 84% on N, 15% on B", "4.74: up, empty, 67% on Na, 19% on N, 15% on B", "1.18: down, empty, 85% on N, 14% on B", "2.07: down, empty, 82% on N, 17% on B", "4.74: down, empty, 67% on Na, 19% on N, 14% on B"], "r²SCAN+rVV10 with spin–orbit coupling": ["0.34: empty", "0.58: empty", "1.13: empty", "4.53 (×2): empty", "5.01 (×2): empty", "5.09 (×2): empty", "5.13 (×2): empty", "5.19 (×2): empty"]}, "charge_correction_eV": 0.98, "nearest_atoms": ["Na 0.00 0.00 2.61", "N 1.38 -0.80 0.81", "N -1.41 -0.83 0.88", "N 0.01 1.64 0.88", "B 2.52 0.02 0.45", "B 1.24 -2.19 0.45", "B -2.53 0.00 0.49", "B -1.27 2.19 0.49", "B -1.27 -2.20 0.47", "B 1.27 2.20 0.48", "N -2.49 1.44 0.40", "N 2.49 1.45 0.35", "N -0.01 -2.88 0.35"], "next_states_found": [{"higher_by_eV": {"HSE06": 0.15}, "net_spin_μB": 3, "structure": "One Na lies 2.00 Å along the normal from a site of B, with 3 N at 2.38 Å. The sheet bends by 0.7 Å across the cell."}]}, {"charge": 0, "method": "HSE06", "net_spin_μB": 2, "structure": "One Na lies 1.89 Å along the normal from a site of B, with 3 N at 2.32 Å. The sheet bends by 0.5 Å across the cell.", "largest_moments_μB": ["N 0.52", "N 0.52", "N 0.52"], "Bader_charges_e": ["Na +0.89"], "one_electron_levels_in_the_gap_eV": {"HSE06": ["5.04: up, empty, 68% on Na, 17% on N, 15% on B", "0.29: down, filled, 87% on N, 12% on B", "2.88 (×2): down, empty, 83% on N, 15% on B", "5.03: down, empty, 68% on Na, 17% on N, 15% on B"], "r²SCAN+rVV10 with spin–orbit coupling": ["0.16: filled", "1.99 (×2): empty", "4.74 (×2): empty"]}, "nearest_atoms": ["Na 0.00 0.00 2.36", "N 1.34 -0.78 0.64", "N 0.00 1.55 0.64", "N -1.35 -0.78 0.64", "B 2.50 0.00 0.39", "B -1.25 2.16 0.39", "B 1.25 -2.17 0.39", "B 1.25 2.16 0.39", "B -2.50 0.00 0.39", "B -1.25 -2.17 0.39", "N 2.50 1.44 0.33", "N -2.50 1.44 0.33", "N 0.00 -2.89 0.33"], "next_states_found": [{"higher_by_eV": {"HSE06": 0.3}, "net_spin_μB": 0, "structure": "One Na lies 1.88 Å along the normal and 0.12 Å sideways from a site of B, with 3 N at 2.29 (×2) and 2.34 Å. The sheet bends by 0.6 Å across the cell. Its moments are opposed (a broken-symmetry state), so this isn't a true gap between multiplets."}, {"higher_by_eV": {"HSE06": 1.36}, "net_spin_μB": 0, "structure": "One Na lies 1.90 Å along the normal from a site of B, with 3 N at 2.26 (×2) and 2.40 Å. The sheet bends by 0.7 Å across the cell."}]}, {"charge": -1, "method": "HSE06", "net_spin_μB": 1, "structure": "One Na lies 1.77 Å along the normal and 0.17 Å sideways from a site of B, with 3 N at 2.17 and 2.29 (×2) Å. The sheet bends by 0.8 Å across the cell.", "largest_moments_μB": ["N 0.40", "N 0.40"], "Bader_charges_e": ["Na +0.87"], "one_electron_levels_in_the_gap_eV": {"HSE06": ["0.06: up, filled, 82% on N, 18% on B", "0.51 (×2): up, filled, 84% on N, 15% on B", "0.76: up, filled, 80% on N, 16% on B", "0.94: up, filled, 86% on N, 14% on B", "1.99: up, filled, 81% on N, 16% on B", "5.33: up, empty, 34% on N, 34% on Na, 32% on B", "0.11: down, filled, 82% on N, 18% on B", "0.27: down, filled, 81% on N, 14% on B, 5% on Na", "0.68 (×2): down, filled, 80% on N, 17% on B", "1.07: down, filled, 85% on N, 13% on B", "2.25: down, filled, 82% on N, 16% on B", "3.84: down, empty, 84% on N, 15% on B", "5.33: down, empty, 35% on Na, 34% on N, 32% on B"], "r²SCAN+rVV10 with spin–orbit coupling": ["0.05: filled", "0.10: filled", "0.14: filled", "0.32: filled", "0.54 (×2): filled", "0.68: filled", "0.73: filled", "0.81: filled", "0.97: filled", "1.15: filled", "2.10: filled", "2.27: filled", "2.95: empty"]}, "charge_correction_eV": 0.83, "nearest_atoms": ["Na 0.00 -0.08 2.34", "N 1.28 -0.72 0.56", "N -1.29 -0.72 0.57", "N 0.00 1.78 1.23", "B -2.44 0.09 0.50", "B 2.44 0.09 0.50", "B 1.24 -2.09 0.31", "B -1.24 -2.09 0.31", "B -1.19 2.32 0.75", "B 1.19 2.32 0.76", "N -2.46 1.55 0.61", "N 2.46 1.55 0.61", "N 0.00 -2.84 0.23"]}, {"charge": -2, "method": "HSE06", "net_spin_μB": 0, "structure": "One Na lies 1.67 Å along the normal from a site of B, with 3 N at 2.17 Å. The sheet bends by 1.2 Å across the cell.", "Bader_charges_e": ["Na +0.85"], "one_electron_levels_in_the_gap_eV": {"HSE06": ["0.15: filled, 82% on N, 18% on B", "0.46: filled, 83% on N, 17% on B", "0.53 (×2): filled, 80% on N, 20% on B", "1.21: filled, 77% on N, 15% on B, 8% on Na", "1.54 (×2): filled, 76% on N, 21% on B", "2.06: filled, 83% on N, 16% on B", "3.07 (×2): filled, 82% on N, 16% on B"], "r²SCAN+rVV10 with spin–orbit coupling": ["0.18 (×2): filled", "0.47 (×2): filled", "0.55 (×4): filled", "1.39 (×2): filled", "1.53 (×4): filled", "2.05 (×2): filled", "3.19 (×4): filled"]}, "charge_correction_eV": 3.5, "nearest_atoms": ["Na 0.00 0.00 2.70", "N 1.47 -0.85 1.35", "N 0.00 1.70 1.35", "N -1.47 -0.85 1.35", "B 1.30 -2.15 0.91", "B -2.51 -0.05 0.91", "B -1.30 -2.15 0.91", "B -1.21 2.20 0.91", "B 2.51 -0.05 0.91", "B 1.21 2.20 0.91"]}], "lowest_neutral_shapes_of_the_search": [{"method": "r²SCAN+rVV10, roughly, in the small cell", "above_the_lowest_eV": 0.0, "net_spin_μB": 2, "structure": "One Na lies 1.87 Å along the normal from a site of B, with 3 N at 2.31 Å. The sheet bends by 0.3 Å across the cell."}, {"method": "r²SCAN+rVV10, roughly, in the small cell", "above_the_lowest_eV": 2.18, "net_spin_μB": 0, "structure": "One B lies 1.14 Å sideways from a site of B, with 3 N at 1.44 (×2) and 1.55 Å, 1 B at 1.87 Å and 1 Na at 2.64 Å. From it, that site's other neighbours are 1 N at 2.51 Å. One Na lies 1.95 Å along the normal and 0.21 Å sideways from a site of B, with 3 N at 2.18, 2.56 and 2.70 Å and 1 B at 2.64 Å. Those two sites are 2.50 Å apart. Of the host's atoms, these have drawn together: N–N from 2.50 to 1.57 Å. The sheet bends by 0.6 Å across the cell."}], "run_times": ["r²SCAN+rVV10 single point in our DFT code (50 atoms): 9 s on 4 vCPUs (AMD EPYC).", "r²SCAN+rVV10 rough relaxations of the search, up to eight in turn, in our DFT code, 17 runs (50 atoms): 29 to 1,579 s each on 4 vCPUs (AMD EPYC, Intel Xeon).", "relaxations with a learned potential, and not DFT (50 atoms): 16 s on one shared H100.", "relaxations with the learned potential PET-MAD, and not DFT (50 atoms): 170 s on 16 vCPUs (AMD EPYC).", "r²SCAN+rVV10 single point in our DFT code, 6 runs (162 atoms): 28 to 70 s each on 16 vCPUs (AMD EPYC).", "r²SCAN+rVV10 relaxation in our DFT code, 8 runs (162 atoms): 105 to 551 s each on 16 vCPUs (AMD EPYC).", "HSE06 single point in our DFT code (162 atoms): 16 s on one H200.", "HSE06 relaxation in our DFT code, 17 runs (162 atoms): 16 to 50 s each on one H200.", "HSE06 search for a lower electronic state in our DFT code, 5 runs (162 atoms): 28 to 120 s each on one H200.", "r²SCAN+rVV10 search for a lower electronic state in our DFT code, 4 runs (162 atoms): 86 to 211 s each on 16 vCPUs (AMD EPYC, Intel Xeon).", "screened hybrid single point in our DFT code (162 atoms): 33 s on one H200.", "screened hybrid single point with a search for a lower electronic state in our DFT code, 4 runs (162 atoms): 70 to 86 s each on one H200.", "rev-vdW-DF2 single point in our DFT code (162 atoms): 27 s on 16 vCPUs (AMD EPYC).", "rev-vdW-DF2 relaxation with a search for a lower electronic state in our DFT code, 4 runs (162 atoms): 151 to 458 s each on 16 vCPUs (AMD EPYC, Intel Xeon).", "r²SCAN+rVV10 spin–orbit single point in our DFT code (162 atoms): 14 s on one H200.", "r²SCAN+rVV10 spin–orbit single point with a search for a lower electronic state in our DFT code, 4 runs (162 atoms): 11 to 26 s each on one H200."]}